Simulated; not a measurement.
{"formula": "C8H2Ag5N5O9", "space_group": "P-1", "property": "band gap", "method": {"name": "HSE06, without phonons or spin–orbit coupling, but for the values that name the coupling", "program": "dft", "known_error": "In our tests on 80 compounds of Cu or Ag, HSE06 missed the measured gap by 0.35 eV on average, and was usually too narrow."}, "notes": ["Coordinates of k are in the reciprocal axes of the conventional cell."], "caution": "The crystal's structure or ground state is in some doubt; see the notes after the results.", "values": {"band_gap_eV": 2.78, "gap_type": "indirect", "valence_top_at": "zone-boundary point k = (0.5, 0, 0.5)", "conduction_bottom_at": "zone-boundary point k = (0.5, 0.5, 0.5)", "least_direct_gap_eV": 2.91, "least_direct_gap_at": "zone-boundary point k = (0.5, 0.5, 0.5)", "band_gap_with_spin_orbit_eV": 2.76}, "structure": {"cell": {"a": 8.452, "b": 8.638, "c": 9.983, "alpha": 79.86, "beta": 77.33, "gamma": 78.07}, "sites": [["Ag", "2i", -0.0004, 0.3441, 0.0857], ["Ag", "2i", 0.0051, 0.9017, 0.637], ["Ag", "2i", 0.1073, 0.9747, 0.8638], ["Ag", "2i", 0.3874, 0.7137, 0.9439], ["Ag", "2i", 0.3959, 0.1135, 0.6737], ["C", "2i", 0.1149, 0.7902, 0.0334], ["C", "2i", 0.1366, 0.6787, 0.129], ["C", "2i", 0.1374, 0.0788, 0.6511], ["C", "2i", 0.1468, 0.5634, 0.2474], ["C", "2i", 0.1785, 0.1972, 0.5685], ["C", "2i", 0.1712, 0.3301, 0.4631], ["C", "2i", 0.2137, 0.5902, 0.3569], ["C", "2i", 0.2282, 0.4706, 0.4658], ["O", "2i", 0.2101, 0.3556, 0.8591], ["O", "2i", 0.2471, 0.0993, 0.0953], ["O", "2i", 0.2861, 0.6456, 0.7026], ["O", "2i", 0.2954, 0.974, 0.296], ["O", "2i", 0.362, 0.409, 0.9887], ["O", "2i", 0.421, 0.7381, 0.5043], ["O", "2i", 0.4762, 0.3065, 0.7991], ["O", "2i", 0.4976, 0.0329, 0.1329], ["O", "2i", 0.5054, 0.2403, 0.3048], ["N", "2i", 0.0892, 0.4277, 0.2523], ["N", "2i", 0.0992, 0.3146, 0.3593], ["N", "2i", 0.3448, 0.0362, 0.1739], ["N", "2i", 0.3497, 0.3563, 0.8811], ["N", "2i", 0.401, 0.7139, 0.6338], ["H", "2i", 0.2539, 0.7021, 0.3531], ["H", "2i", 0.2789, 0.4843, 0.5529]], "relaxed_in": "r²SCAN+rVV10", "starting_structure": "a measured one from the Crystallography Open Database"}, "ground_state": {"method": "r²SCAN+rVV10", "program": "dft", "energy_above_hull_meV_per_atom": 784, "band_gap_eV": 1.88, "magnetic_order": "none"}, "notes_on_the_results": {"notes": ["The gap with spin–orbit coupling is HSE06's, less the 0.02 eV that the coupling takes from the gap in r²SCAN on this structure.", "The remaining notes are on the crystal's structure and ground state.", "Its volume ends 6% smaller than in the measured structure from which it began."]}, "run_times": {"this_property": ["HSE06 single point with band energies (58 atoms, 18 k-points, bands at 6 k-points): 65 s on 32 vCPUs (AMD EPYC).", "r²SCAN single point, 2 runs (58 atoms): 11 s (18 k-points) and 26 s (60 k-points) on 16 vCPUs (AMD EPYC).", "r²SCAN single point with band energies, 3 runs (58 atoms, 18 k-points): from 13 s (bands at 15 k-points) to 2.4 min (bands at 70 k-points) on 16 vCPUs, summing to 3.4 min.", "r²SCAN+SOC single point with band energies (58 atoms, 18 k-points, with a search for the band edges over many further k-points): 42 s on 16 vCPUs (AMD EPYC).", "Together these used 1.8 vCPU-hours.", "Of these, the runs added for a study of the band edges with spin–orbit coupling (methods run: r²SCAN, r²SCAN+SOC) used 75 vCPU-minutes.", "A calculation may also rest on runs that weren't added for it."]}}